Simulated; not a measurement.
{"material": "amorphous SiO₂/largely crystalline HfO₂ with an oxide layer of 50% Ge and 50% La, at 3.6×10¹⁴ cations/cm²", "family": "thinner and thicker dipole layers between amorphous silica and largely crystalline hafnia", "design": {"dopant": "La", "codopant": "Ge", "share": 50, "cations": 4}, "added_cations_1e14_per_cm2": {"Ge": 1.81, "La": 1.81}, "method": "Learned potentials made this structure. NEP89 quenched the two films, and PET-MAD relaxed them, and then, with every mass set to 25 u, melted the middle of the stack at 5000 K, held it at 3200 K for 4.5 ps, cooled it to 1400 K in 9 ps and then to 100 K, and relaxed it. r²SCAN at 500 eV (PAW, Γ point, dipole correction) then relaxed it for up to 12 steps, towards 0.12 eV/Å. Atoms tagged 0 stayed where the potentials put them, and those tagged 2 moved as one body. The undoped stacks' and crystalline oxides' values were calculated beforehand in the DFT code, with the same PAW files. A threshold shift is the vacuum step of a blank, which is the same stack with a layer of HfO₂, less this stack's. The blank's layer has as many cations as this one. What HSE06 adds to the blank is taken from a blank with eight. No cell was tested for whether bonds still join the silica to the hafnia.", "check_against_measurements": "At this dose the method failed its check. With La, Al and Y, mean shifts from the blank were 0.165 V off, where predicting no shift gives 0.166, though the three came out in the measured order. From the stack with no layer, which wasn't the check's zero, they were 0.05 V off. The measured values were interpolated or scaled from other doses, and the other elements and quantities are unchecked at this one. No measured shift was compared for Ge. Measured with La alone, in other stacks: −55 mV for each 10¹⁴/cm² (Suarez-Segovia et al., IEEE Electron Device Letters), and −0.35 V from a cap of unknown dose (Sato et al., VLSI Symposium 2008).", "limits": "There is no silicon channel, gate metal or fixed charge, and the layer was put at the interface by hand. The potentials have no explicit long-range electrostatics. PET-MAD's energies favour large dipoles more than r²SCAN's do, so it probably exaggerates differences between layers. The slab's free faces can set its gap. The melt's height is fixed by an assumed volume for each oxide, which the added thickness mostly repeats.", "note": "This is one small glass. Its step scatters from glass to glass by 0.6 to 1.2 V, depending on the layer, so only the mean of many is a prediction. A state's shares are as the DFT code divides it among the atoms, and another division would give other shares.", "zero_of_the_shifts": "The blank only adds HfO₂ to HfO₂, which should shift nothing, yet its vacuum step lies 0.21 ± 0.05 V from that of the stack with no layer, for an unknown cause. So the zero of these shifts is unsure by about that much, and those from the blank were mostly more negative than the measured ones.", "threshold_shift_of_all_cells_V": {"mean": -0.225, "standard_error": 0.069, "cells": 127, "mean_from_the_stack_with_no_layer": -0.007}, "r2SCAN": {"vacuum_step_hafnia_less_silica_eV": -0.795, "slab_gap_eV": 4.046, "highest_filled_state_shares": {"Si": 0.0, "O": 0.95, "Hf": 0.04, "Ge": 0.0, "La": 0.0}, "lowest_empty_state_shares": {"Si": 0.0, "O": 0.46, "Hf": 0.38, "Ge": 0.13, "La": 0.02}, "threshold_shift_V": -0.861, "largest_force_left_eV_per_angstrom": 0.141, "dopants": {"Ge": {"effective_coordination_number": 4.44, "oxygen_bond_angstrom": 1.83, "share_of_its_oxygens_on_Si": 0.0, "share_of_its_oxygens_on_Hf": 0.89}, "La": {"effective_coordination_number": 4.18, "oxygen_bond_angstrom": 2.37, "share_of_its_oxygens_on_Si": 0.0, "share_of_its_oxygens_on_Hf": 0.88}}, "Si_O_Si_bridges": 47, "oxygens_on_one_Si": 2, "O_O_bonds": 0}, "structure_from_the_learned_potentials": {"cell_angstrom": [10.5, 10.5, 28.0], "elements": "Si O O Si O O Si O O O O O O O O O O O Si Si O Si O O O O Si Si O O Si O O Si Si O Si O Si Si O O O O Si Si O O O O O O O Si Si O O O Si Si Si O O Si O O O Si O O O Si O O O O Hf O O O O Hf O O O O Hf O O O O O O Hf O Hf O O Hf O O O O Hf Hf Hf Hf Hf O Hf Hf Hf Hf O Hf Hf Hf O Hf O O O O Hf O Hf O O O O O O O O O O Hf O O Hf O Hf O O O O Ge O O O O La Ge O La", "tags": "00100110100011011001000010011011101100100111100001101101110010010111010111121121111211222212122221221222112121112122112211122111221212221122211211111111111", "positions_angstrom": [[9.808, 4.388, 6.055], [6.827, 3.411, 7.849], [9.723, 6.672, 12.168], [0.954, 9.727, 6.503], [6.502, 7.398, 5.507], [4.984, 6.828, 9.902], [3.022, 4.519, 9.236], [2.878, 5.903, 8.411], [8.586, 7.601, 9.847], [0.759, 0.532, 5.517], [5.803, 4.938, 6.059], [9.678, 7.114, 7.511], [5.639, 5.571, 12.336], [4.375, 1.098, 11.63], [9.866, 4.404, 7.67], [3.031, 8.329, 9.299], [9.72, 1.274, 11.985], [4.779, 7.23, 7.344], [6.358, 0.833, 6.491], [8.703, 0.232, 11.228], [8.28, 4.0, 5.661], [10.03, 7.358, 5.948], [0.396, 3.266, 5.563], [7.738, 0.859, 7.39], [6.164, 4.572, 10.113], [0.888, 8.255, 5.822], [6.811, 3.658, 6.253], [9.683, 7.905, 11.017], [2.391, 9.94, 11.29], [4.859, 0.7, 7.207], [10.468, 4.067, 9.109], [2.928, 7.434, 11.863], [6.799, 4.427, 14.367], [3.263, 0.778, 7.641], [5.817, 3.392, 9.079], [3.555, 4.817, 10.762], [3.914, 7.117, 8.687], [10.159, 9.804, 7.525], [5.92, 1.605, 11.4], [6.037, 6.415, 6.702], [4.265, 3.652, 8.668], [0.125, 3.875, 12.212], [6.021, 1.986, 9.831], [1.577, 3.866, 9.101], [5.044, 5.518, 10.834], [0.844, 1.93, 6.368], [7.196, 6.24, 7.861], [6.655, 10.052, 5.51], [10.175, 5.834, 5.381], [1.753, 1.936, 11.223], [9.971, 5.274, 10.092], [2.39, 1.992, 6.931], [0.69, 8.108, 10.499], [2.943, 0.884, 10.836], [7.415, 8.677, 5.904], [9.114, 9.237, 11.77], [10.002, 2.769, 9.967], [3.202, 0.947, 9.244], [9.21, 0.554, 8.036], [8.287, 7.394, 8.279], [0.216, 2.42, 11.403], [6.299, 2.237, 5.646], [8.869, 8.301, 5.26], [2.284, 8.4, 10.765], [10.222, 1.77, 7.567], [8.151, 4.616, 12.081], [7.144, 0.54, 11.63], [6.713, 4.369, 12.773], [7.6, 8.695, 7.546], [8.962, 0.293, 9.622], [2.43, 9.941, 7.171], [9.627, 5.084, 11.673], [4.793, 7.848, 18.166], [6.63, 6.618, 16.571], [9.247, 5.895, 16.375], [6.239, 9.03, 22.729], [7.732, 6.015, 18.087], [9.865, 5.546, 19.08], [2.741, 9.032, 22.731], [4.514, 4.649, 17.158], [8.261, 4.031, 17.698], [5.238, 3.922, 15.483], [1.088, 3.845, 15.922], [4.486, 6.627, 20.727], [10.255, 8.821, 16.474], [5.81, 10.298, 18.968], [4.484, 2.629, 22.303], [9.737, 6.591, 22.688], [0.988, 9.351, 20.918], [2.738, 3.778, 22.74], [6.996, 9.494, 16.464], [6.235, 1.336, 22.674], [2.986, 2.434, 18.325], [2.738, 10.466, 21.197], [0.98, 1.381, 20.718], [6.24, 10.467, 21.201], [4.484, 1.376, 20.717], [3.778, 4.489, 14.376], [9.739, 10.471, 21.204], [9.739, 9.034, 22.736], [2.819, 10.399, 19.118], [4.489, 9.349, 20.912], [7.988, 1.38, 20.722], [4.489, 7.883, 22.307], [1.358, 1.323, 18.436], [8.321, 2.346, 18.734], [0.985, 2.629, 22.308], [3.183, 7.24, 13.879], [6.232, 3.778, 22.73], [0.383, 7.338, 18.772], [6.03, 0.776, 17.108], [10.367, 4.516, 17.294], [7.99, 7.883, 22.308], [1.851, 8.559, 14.336], [6.236, 5.218, 21.207], [2.736, 5.218, 21.213], [3.248, 6.452, 17.816], [1.578, 5.706, 14.002], [0.988, 7.885, 22.313], [9.736, 1.338, 22.678], [4.805, 8.42, 14.222], [1.175, 6.204, 17.303], [3.684, 6.915, 15.913], [9.738, 5.221, 21.214], [7.991, 6.629, 20.726], [8.851, 9.6, 17.496], [8.815, 7.868, 18.495], [6.173, 2.391, 18.421], [7.988, 4.103, 20.921], [7.992, 9.352, 20.915], [2.951, 5.012, 19.165], [2.738, 6.59, 22.684], [10.329, 2.734, 18.422], [2.734, 1.336, 22.669], [0.987, 4.104, 20.926], [6.241, 6.587, 22.678], [5.44, 8.125, 16.087], [8.078, 1.102, 17.238], [4.483, 4.1, 20.916], [7.986, 2.632, 22.308], [9.735, 3.78, 22.74], [4.492, 3.562, 18.836], [6.223, 5.137, 19.138], [0.984, 6.632, 20.73], [5.157, 1.965, 15.724], [2.268, 7.955, 18.703], [4.229, 9.456, 18.642], [2.147, 2.352, 13.955], [1.372, 0.676, 16.635], [4.357, 9.977, 16.813], [6.151, 2.888, 12.364], [2.701, 0.367, 14.981], [2.035, 4.015, 14.452], [9.848, 0.093, 18.999], [10.416, 7.193, 14.908]]}, "structure_after_r2SCAN": {"cell_angstrom": [10.5, 10.5, 28.0], "elements": "Si O O Si O O Si O O O O O O O O O O O Si Si O Si O O O O Si Si O O Si O O Si Si O Si O Si Si O O O O Si Si O O O O O O O Si Si O O O Si Si Si O O Si O O O Si O O O Si O O O O Hf O O O O Hf O O O O Hf O O O O O O Hf O Hf O O Hf O O O O Hf Hf Hf Hf Hf O Hf Hf Hf Hf O Hf Hf Hf O Hf O O O O Hf O Hf O O O O O O O O O O Hf O O Hf O Hf O O O O Ge O O O O La Ge O La", "tags": "00100110100011011001000010011011101100100111100001101101110010010111010111121121111211222212122221221222112121112122112211122111221212221122211211111111111", "positions_angstrom": [[9.808, 4.388, 6.055], [6.827, 3.411, 7.849], [9.683, 6.675, 12.14], [0.954, 9.727, 6.503], [6.502, 7.398, 5.507], [4.959, 6.837, 9.924], [3.017, 4.52, 9.239], [2.878, 5.903, 8.411], [8.534, 7.598, 9.849], [0.759, 0.532, 5.517], [5.803, 4.938, 6.059], [9.678, 7.114, 7.511], [5.6, 5.55, 12.348], [4.372, 1.064, 11.597], [9.866, 4.404, 7.67], [3.008, 8.334, 9.258], [9.747, 1.249, 11.99], [4.779, 7.23, 7.344], [6.358, 0.833, 6.491], [8.702, 0.239, 11.225], [8.28, 4.0, 5.661], [10.03, 7.358, 5.948], [0.396, 3.266, 5.563], [7.738, 0.859, 7.39], [6.172, 4.591, 10.102], [0.888, 8.255, 5.822], [6.811, 3.658, 6.253], [9.636, 7.907, 11.009], [2.31, 9.959, 11.21], [4.859, 0.7, 7.207], [10.437, 4.056, 9.123], [2.764, 7.446, 11.8], [6.568, 4.35, 14.445], [3.263, 0.778, 7.641], [5.818, 3.401, 9.084], [3.555, 4.81, 10.76], [3.914, 7.117, 8.687], [10.159, 9.804, 7.525], [5.91, 1.597, 11.39], [6.037, 6.415, 6.702], [4.265, 3.652, 8.668], [0.077, 3.881, 12.194], [6.021, 1.993, 9.825], [1.553, 3.905, 9.122], [5.042, 5.512, 10.84], [0.844, 1.93, 6.368], [7.196, 6.24, 7.861], [6.655, 10.052, 5.51], [10.175, 5.834, 5.381], [1.783, 1.972, 11.264], [9.826, 5.219, 10.095], [2.39, 1.992, 6.931], [0.607, 8.136, 10.4], [2.932, 0.891, 10.828], [7.415, 8.677, 5.904], [9.082, 9.24, 11.761], [10.03, 2.728, 9.964], [3.186, 0.974, 9.235], [9.21, 0.554, 8.036], [8.287, 7.394, 8.279], [0.227, 2.421, 11.419], [6.299, 2.237, 5.646], [8.869, 8.301, 5.26], [2.195, 8.426, 10.683], [10.222, 1.77, 7.567], [8.106, 4.633, 12.254], [7.15, 0.554, 11.629], [6.622, 4.341, 12.86], [7.6, 8.695, 7.546], [8.956, 0.295, 9.619], [2.43, 9.941, 7.171], [9.543, 5.075, 11.695], [4.297, 7.856, 18.142], [5.97, 6.452, 16.505], [8.723, 6.036, 16.388], [5.54, 9.099, 22.685], [7.108, 6.136, 18.145], [9.175, 5.692, 19.003], [2.042, 9.102, 22.687], [3.871, 4.636, 17.228], [7.555, 4.167, 17.567], [5.001, 4.051, 15.668], [0.424, 4.169, 15.751], [3.786, 6.696, 20.683], [9.988, 8.614, 16.827], [4.984, 10.326, 18.945], [3.785, 2.698, 22.259], [9.038, 6.66, 22.644], [0.288, 9.421, 20.874], [2.038, 3.847, 22.696], [6.482, 9.504, 16.482], [5.536, 1.406, 22.63], [2.158, 2.466, 18.112], [2.039, 10.536, 21.153], [0.281, 1.45, 20.674], [5.54, 10.537, 21.157], [3.784, 1.446, 20.673], [3.493, 4.401, 14.527], [9.04, 10.54, 21.16], [9.04, 9.104, 22.692], [2.089, 10.527, 19.055], [3.789, 9.419, 20.868], [7.289, 1.45, 20.678], [3.79, 7.952, 22.263], [0.525, 1.353, 18.457], [7.48, 2.601, 18.776], [0.286, 2.698, 22.264], [2.832, 7.347, 13.821], [5.533, 3.847, 22.686], [-0.17, 7.5, 18.617], [5.428, 0.734, 17.173], [9.73, 4.576, 17.294], [7.291, 7.953, 22.264], [1.467, 8.662, 14.265], [5.537, 5.287, 21.163], [2.037, 5.288, 21.169], [2.808, 6.422, 17.809], [1.401, 5.749, 13.89], [0.289, 7.954, 22.269], [9.036, 1.408, 22.634], [4.544, 8.288, 14.181], [0.692, 6.206, 17.374], [3.113, 6.985, 15.903], [9.038, 5.29, 21.17], [7.292, 6.698, 20.682], [8.406, 9.687, 17.446], [8.139, 8.02, 18.451], [5.448, 2.451, 18.474], [7.289, 4.172, 20.877], [7.293, 9.421, 20.871], [2.262, 5.01, 19.142], [2.039, 6.659, 22.64], [9.557, 2.832, 18.46], [2.034, 1.405, 22.625], [0.288, 4.174, 20.882], [5.542, 6.657, 22.634], [4.964, 8.107, 16.091], [7.436, 1.121, 17.475], [3.784, 4.17, 20.872], [7.287, 2.701, 22.264], [9.036, 3.849, 22.696], [3.652, 3.469, 18.834], [5.616, 5.234, 19.122], [0.284, 6.701, 20.686], [4.81, 2.102, 15.832], [1.855, 8.084, 18.644], [3.398, 9.38, 18.567], [1.676, 2.404, 14.1], [0.244, 0.71, 16.64], [3.695, 9.96, 16.743], [6.117, 2.88, 12.342], [1.899, 0.411, 15.194], [1.714, 4.088, 14.507], [9.318, 0.011, 19.012], [10.217, 7.04, 15.058]]}, "run_times": ["melt and quench of 2 cells with the learned potential PET-MAD, 64 runs (155 atoms): 2,180 to 5,433 s each on 4 vCPUs (AMD EPYC, Intel Xeon).", "r²SCAN relaxation, 128 runs (155 atoms): 104 to 811 s each on 16 vCPUs (AMD EPYC, Intel Xeon).", "HSE06 single point, 4 runs (155 atoms): 494 to 588 s each on 16 vCPUs (AMD EPYC)."]}